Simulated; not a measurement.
{"formula": "Na3Ir(NO2)6", "space_group": "R-3m", "property": "orbital make-up of the electronic states", "method": {"name": "r²SCAN, with Löwdin's projections of the states", "program": "our DFT code", "known_error": "In our tests on 61 crystals, our DFT code and VASP agreed within 0.05 eV on a centre and 1 point on a share nine times in ten, but another choice of orbitals often changes a share by 10 to 60% of itself, and typically moves a centre by 0.1 eV, or by 0.3 for an early metal's d and 0.7 for a metal's p."}, "notes": ["Our DFT code projects the states on free atoms' orbitals, made orthogonal by Löwdin's method, and our own script averages over energy, so counts and shares are approximate.", "A shell's centre is the mean energy of the middle 80% of its filled states, over all its element's atoms, and its marks are the means around their 10% and 90% points. Its count includes its share of the bonds, so a formally empty shell has one too.", "What a shell has below the lowest energy that is counted, as in the 2s bands of N, O and F, is left out, so its count can be short.", "Energies are from the valence-band top, and states are counted down to −12 eV. A shell may have gaps between its marks, so its centre is a mean and needn't be a level. Weight in a distant band can pull a mark far out, and the centre too.", "The shares of the highest filled and the lowest empty state are means over any states that are degenerate with them. Those within 0.3 eV can differ, since a flatter band nearby can outweigh that state.", "The rest of the states lies in shells that aren't named, such as most elements' outer s, or in no orbital, as between the atoms. Most metals' empty p shells aren't projected on, so their neighbours' counts and shares take in part of that weight.", "These states are calculated without spin–orbit coupling, which would split Ir 5d.", "The remaining notes are on the crystal's structure and ground state.", "In our tests on compounds of Rh, Ir, Pd, Pt or Au with oxygen or a halogen, the gap in r²SCAN was typically 30 to 50% narrower than HSE06's, which may itself be too wide."], "structure": {"cell": {"a": 7.945, "c": 14.698}, "sites": [["Na", "3a", 0, 0, 0], ["Na", "6c", 0, 0, 0.2327], ["Ir", "3b", 0, 0, 0.5], ["N", "18h", 0.1256, 0.8744, 0.5771], ["O", "18h", 0.1243, 0.8757, 0.6608], ["O", "18h", 0.1283, 0.8717, 0.1292]], "relaxed_in": "r²SCAN", "starting_structure": "a calculated one from the Materials Project"}, "values": {"filled_shells": {"Ir 5d": {"electrons_per_atom": 7.4, "centre_eV": -2.15, "lower_mark_eV": -8.5, "upper_mark_eV": -0.5}, "N 2p": {"electrons_per_atom": 2.6, "centre_eV": -7.27, "lower_mark_eV": -9.9, "upper_mark_eV": -4.6}, "O 2p": {"electrons_per_atom": 4.5, "centre_eV": -3.48, "lower_mark_eV": -8.2, "upper_mark_eV": -0.6}}, "shares_within_0.3_eV_of_the_valence_band_top_percent": {"O 2p": 74, "N 2p": 13, "Ir 5d": 2, "the rest": 11}, "shares_within_0.3_eV_of_the_conduction_band_bottom_percent": {"O 2p": 53, "N 2p": 43, "the rest": 4}, "shares_of_the_highest_filled_state_percent": {"O 2p": 74, "N 2p": 15, "the rest": 11}, "shares_of_the_lowest_empty_state_percent": {"O 2p": 52, "N 2p": 44, "the rest": 4}}, "ground_state": {"method": "r²SCAN", "program": "our DFT code", "energy_above_hull_meV_per_atom": 72, "magnetic_order": "none"}, "run_times": {"this_property": ["Our DFT code, r²SCAN single point with density of states (22 atoms, 4×4×4 k-mesh, 9×9×9 k-mesh for the density of states): 20 s on 16 vCPUs (AMD EPYC)."]}}